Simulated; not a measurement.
{"formula": "Cs4BaCa3F12", "space_group": "Im-3m", "property": "band gap", "method": {"name": "HSE06, without phonons or spin–orbit coupling, but for the values that name the coupling", "program": "dft"}, "notes": ["Whether the gap is direct is left open, since the calculated cell is nearly 4 copies of a smaller one, whose bands it folds together."], "values": {"band_gap_eV": 8.59, "gap_type": null, "least_direct_gap_eV": null, "band_gap_with_spin_orbit_eV": 8.56}, "structure": {"cell": {"a": 9.308}, "sites": [["Cs", "8c", 0.25, 0.25, 0.25], ["Ba", "2a", 0, 0, 0], ["Ca", "6b", 0, 0.5, 0.5], ["F", "12d", 0.25, 0, 0.5], ["F", "12e", 0.2668, 0, 0]], "relaxed_in": "r²SCAN", "starting_structure": "a calculated one from the Alexandria database"}, "ground_state": {"method": "r²SCAN", "program": "dft", "energy_above_hull_meV_per_atom": 38, "band_gap_eV": 7.41, "magnetic_order": "none"}, "notes_on_the_results": {"notes": ["The gap with spin–orbit coupling is HSE06's, less the 0.03 eV that the coupling takes from the gap in r²SCAN on this structure."], "on_the_method": {"known_error": "In our tests on 19 halides to which it gave over 6 eV, HSE06 was 2 eV narrower than the measured gap on average."}}, "run_times": {"this_property": ["HSE06 single point with band energies (20 atoms, 3×3×3 k-mesh, bands at 3 k-points): 27 s on 16 vCPUs (Intel Xeon).", "r²SCAN+SOC single point with band energies (20 atoms, 3×3×3 k-mesh, with a search for the band edges over many further k-points): 22 s on 16 vCPUs (Intel Xeon).", "Together these used 13 vCPU-minutes.", "Of these, the runs added for a study of the band edges with spin–orbit coupling (methods run: r²SCAN+SOC) used 5.9 vCPU-minutes.", "A calculation may also rest on runs that weren't added for it."]}}